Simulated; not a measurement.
{"formula": "Ni2IrGe", "space_group": "P4/mmm", "property": "orbital make-up of the electronic states", "method": {"name": "r²SCAN, with Löwdin's projections of the states", "program": "our DFT code", "known_error": "In our tests on 61 crystals, our DFT code and VASP agreed within 0.05 eV on a centre and 1 point on a share nine times in ten, but another choice of orbitals often changes a share by 10 to 60% of itself, and typically moves a centre by 0.1 eV, or by 0.3 for an early metal's d and 0.7 for a metal's p."}, "notes": ["Our DFT code projects the states on free atoms' orbitals, made orthogonal by Löwdin's method, and our own script averages over energy, so counts and shares are approximate.", "A shell's centre is the mean energy of the middle 80% of its filled states, over all its element's atoms, and its marks are the means around their 10% and 90% points. Its count includes its share of the bonds, so a formally empty shell has one too.", "Energies are from the Fermi level, and states are counted down to −12 eV, or −17 for Ge 4s and Ge 4p. A shell may have gaps between its marks, so its centre is a mean and needn't be a level. Weight in a distant band can pull a mark far out, and the centre too.", "Densities of states are of both spins, and are converged to about 5%, except beside narrow peaks and in dips. Those at the Fermi level are averaged over about 0.1 eV, so beside a steep edge they take in its tail.", "The rest of the states lies in shells that aren't named, such as most elements' outer s, or in no orbital, as between the atoms. Most metals' empty p shells aren't projected on, so their neighbours' counts and shares take in part of that weight.", "These states are calculated without spin–orbit coupling, which would split Ir 5d."], "caution": "The crystal's structure or ground state is in some doubt; see the notes after the results.", "structure": {"cell": {"a": 3.624, "c": 3.74}, "sites": [["Ni", "2e", 0, 0.5, 0.5], ["Ir", "1a", 0, 0, 0], ["Ge", "1c", 0.5, 0.5, 0]], "relaxed_in": "r²SCAN", "starting_structure": "a calculated one from the Alexandria database"}, "values": {"filled_shells": {"Ni 3d": {"electrons_per_atom": 8.8, "centre_eV": -1.99, "lower_mark_eV": -4.2, "upper_mark_eV": -0.7}, "Ir 5d": {"electrons_per_atom": 8.1, "centre_eV": -3.24, "lower_mark_eV": -5.8, "upper_mark_eV": -0.7}, "Ge 4s": {"electrons_per_atom": 1.5, "centre_eV": -9.73, "lower_mark_eV": -11.7, "upper_mark_eV": -2.6}, "Ge 4p": {"electrons_per_atom": 2.9, "centre_eV": -5.1, "lower_mark_eV": -7.4, "upper_mark_eV": -2.0}}, "states_at_the_fermi_level_per_eV_per_atom": 0.42, "mean_states_per_eV_per_atom_in_ranges_from_the_fermi_level": {"−1.5 to 0 eV": 1.7, "−0.3 to 0 eV": 0.68, "0 to 0.3 eV": 0.38, "0 to 1.5 eV": 0.43}, "shares_at_the_fermi_level_percent": {"Ni 3d": 56, "Ir 5d": 31, "Ge 4p": 4, "Ge 4s": 4, "the rest": 6}, "states_at_the_fermi_level_per_eV_per_atom_of_its_element": {"Ni 3d": 0.47, "Ir 5d": 0.51, "Ge 4s": 0.062, "Ge 4p": 0.067}}, "ground_state": {"method": "r²SCAN", "program": "our DFT code", "energy_above_hull_meV_per_atom": 42, "magnetic_order": "ferromagnetic"}, "notes_on_the_results": {"notes": ["Within 1.5 eV of the Fermi level the density of states, per eV and atom and averaged over about 0.1 eV, is highest (2.76) at −1.35 eV. It stays above half of that from −2.08 to −0.63 eV, which reaches beyond those 1.5 eV. Within 1.5 eV of the Fermi level it is lowest (0.30) at +0.75 eV.", "The remaining notes are on the crystal's structure and ground state.", "DFT often gives a metal weak moments that the real one lacks, so this one's may not be real."]}, "run_times": {"this_property": ["Our DFT code, r²SCAN single point with density of states (4 atoms, 10×10×10 k-mesh, 18×18×18 k-mesh for the density of states, spin-polarised): 80 s on 4 vCPUs (Intel Xeon)."]}}